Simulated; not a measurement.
{"property": "hyperfine couplings of a paramagnetic defect, as ESR and ENDOR would see them", "host": "monoclinic ZrO₂", "formula": "ZrO2", "defect": "N on a site of O next to Ta on a site of Zr", "symbol": "N_O–Ta_Zr", "charge": 1, "spin_S": "1/2", "lies_on": "site 2 of O's 2 kinds (3 Zr at a mean 2.09 Å in the crystal)", "method": "Every coupling is calculated by DFT, and not measured, in the plane-wave PAW program VASP 6.6.1 (a patched build), with the tensors as in Szász, Hornos, Marsman and Gali (Phys. Rev. B 88, 075202). Each is under its method's name: the screened hybrid HSE06; DD-PBE0, an unscreened hybrid with a share of 1/ε∞ = 0.206 of exact exchange (with ε∞ from r²SCAN in our DFT code); the meta-GGA r²SCAN; or the GGA PBEsol. With less exact exchange a trapped carrier tends to spread further. The cell has 144 sites, on r²SCAN's lattice from our DFT code, with the Γ point alone, a cutoff of 400 eV and the PAW files N, O, Ta_sv_GW and Zr_sv_GW. The starting structure and the spin came from an earlier search over sites, shapes and spins, in r²SCAN and HSE06 in our DFT code. HSE06 relaxed it at that spin, aiming at forces under 0.05 eV/Å. Each method was then made self-consistent at that one structure and spin, from HSE06's orbitals. The contact term includes VASP's perturbative term for the core's polarisation at N and O, which VASP finds with a GGA's potential in every method. It leaves out the frozen core's polarisation at Ta and Zr. No quadrupole coupling is given for Ta, as the field gradient there depends too much on the PAW file or on spin–orbit coupling. The calculation is scalar-relativistic, with no spin–orbit coupling, and so has no g shift and no orbital term. It has no vibrations either. Nuclear spins, moments and abundances are from EasySpin's table, after Stone (IAEA INDC(NDS)-0658 and 0650).", "lab_check": "For transition-metal guests' own nuclei, the method missed its check against 28 measured couplings: HSE06's median error in a coupling's size was 39%, with 8 within 30%. DD-PBE0's was 39%, r²SCAN's 51% and PBEsol's 48%. Even the 16 d³ and d⁵ ions of V to Fe, which have little orbital moment, were all too small in size in HSE06, by 30 to 57%. The 5 d⁷ and d⁸ ions of Co, Ni and Cu, whose orbital term is left out, were all too large, by 15 to 216%. For nuclei other than transition-metal guests' own, the method passed its check against 73 measured couplings of 45 centres: HSE06's median error in a coupling's size was 7%, with 65 within 30%. DD-PBE0's was 7%, r²SCAN's 10% and PBEsol's 19%. HSE06's median error in 16 measured quadrupole couplings' sizes was 8%, and 58 of 71 centres had the point group of their source's model. Signs weren't checked, and many of the measured values were read from abstracts or from others' tables. Another 8 measured centres have no finished calculation.", "known_error": "In tests in HSE06 on a few centres, the largest coupling of the atom with the most spin changed by up to 7% in a cell twice as large (5 centres, in SiC, AlN, Si₃N₄ and HfO₂), by up to 3% with a higher cutoff and finer grids (9 centres), and by under 1% when relaxed further (10). In the first two of those tests, weaker couplings changed by up to 11% and 6%. All of those were at the Γ point. For five more centres in smaller cells of InGaZnO₄, In₂O₃ and ZnO, three of them at a mean-value point, the higher cutoff and finer grids changed none by over 4%. In narrower gaps the spin reaches further, and the errors are larger: for Se⁺ in Si, in PBEsol, 512 sites on a mesh changed the nearest Si's coupling by about 20%, and a weaker one by over a factor of two. Each PAW file was tested on a few small radicals or free ions, against all-electron X2C in PySCF in the same functional, with the coupling's operator by our own code. Each isotope below has VASP's error in a for the worst test with s-like spin, and for the worst with pure p or d spin, whose a comes from polarisation alone, where there was such a test. Those errors are percentages of the all-electron HSE06 value, and a positive one lies on the side away from zero. With p or d spin, much of r²SCAN's and PBEsol's difference from HSE06 in a is this error in the core's treatment, so b and the atoms' spins compare the functionals more fairly. The field gradients weren't tested in that way. Quadrupole couplings of B, Zn, Ga, Ge and In may be somewhat off. Searching 61 defects again, with three times the random moves, found a lower state at 7 of their 183 stable charges (4%).", "definitions": "Couplings are for H = S·A·I, with the state's whole spin S, and include the sign of the isotope's magnetic moment. The isotropic part a is the contact term. The axial part b is half of the dipolar principal value of largest size, so an axial tensor has a + 2b along its axis and a − b across it. At g = 2, 28.0 MHz splits a line by 1 mT. Vzz is the electric field gradient's principal value of largest size, and η is |Vxx − Vyy|/|Vzz|. In the methods other than HSE06, b and Vzz are from the principal values whose axes lie nearest to HSE06's. An atom's spin is the net spin, in electrons, of all the space that is nearer to it than to any other atom, so a vacancy's is shared among its neighbours. The parts by angular momentum are those within its PAW sphere, which misses much of a diffuse orbital and can take in some of a neighbour's. Places are in Å from the defect's middle. They and the axes are in the Cartesian frame of the primitive cell below. A small v is a vacancy.", "notes": ["In the search this charge was never the lowest, at any Fermi level in the gap, so it would be seen only out of equilibrium, as after light or irradiation.", "No a is given in r²SCAN for Ta. In the other methods it may be well off too, through the PAW file. ", "A small a of Zr is rough, and wasn't used in finding the point group. The couplings were calculated with VASP's fine grid doubled. "], "structure_in_HSE06": {"in_words": "One Ta lies on a 7-fold site of Zr, with 6 O at 1.93 to 2.20 Å and 1 N at 2.03 Å. One N lies on a 3-fold site of O, with 1 Ta at 2.03 Å, 2 Zr at 2.18 to 2.25 Å and 7 O at 2.54 to 2.82 Å. Those two atoms are 2.03 Å apart.", "atoms_as_element_x_y_z_spin": ["Ta -0.83 0.57 -0.13 -0.01", "N 0.83 -0.57 0.13 0.84", "O 0.40 1.89 -0.81 0.06", "O -2.32 1.62 0.82 0.00", "O -1.45 -0.88 -1.47 0.00", "O -0.07 1.20 1.72 0.00", "O -1.88 1.56 -1.73 0.00", "Zr 2.18 -2.13 -0.57 0.00", "O -1.82 -0.98 1.08 0.02", "Zr 1.69 0.09 2.09 -0.01", "O 3.24 -1.05 1.09 0.01", "O 1.41 -1.45 -2.47 0.01", "O 0.51 -1.41 2.79 0.03", "O 0.43 -3.19 -0.84 0.02"]}, "spin_on_all_atoms_by_element": {"HSE06": {"N": 0.84, "O": 0.18, "Ta": -0.01, "Zr": -0.01}, "DD-PBE0": {"N": 0.83, "O": 0.19, "Ta": -0.01, "Zr": 0.0}, "r²SCAN": {"N": 0.82, "O": 0.21, "Ta": -0.02, "Zr": -0.01}, "PBEsol": {"N": 0.74, "O": 0.27, "Ta": -0.01, "Zr": 0.0}}, "isotopes": {"¹⁴N": {"I": "1", "γ/2π_MHz/T": 3.078, "Q_barn": 0.02044, "natural_abundance_percent": 99.632, "tests_on_radicals": {"with s-like spin": {"all_electron_a_in_HSE06_MHz": 127, "VASP's_error_percent": {"HSE06": 2, "r²SCAN": 13, "PBEsol": 5}}, "with pure p spin": {"all_electron_a_in_HSE06_MHz": 26.2, "VASP's_error_percent": {"HSE06": 6, "r²SCAN": 67, "PBEsol": 22}}, "VASP's_error_in_b_in_HSE06_percent": 3}}, "¹⁸¹Ta": {"I": "7/2", "γ/2π_MHz/T": 5.163, "Q_barn": 3.17, "natural_abundance_percent": 99.988, "tests_on_radicals": {"with pure d spin": {"all_electron_a_in_HSE06_MHz": -978, "VASP's_error_percent": {"HSE06": 28, "r²SCAN": 41, "PBEsol": 19}}}}, "¹⁷O": {"I": "5/2", "γ/2π_MHz/T": -5.774, "Q_barn": -0.0256, "natural_abundance_percent": 0.038, "tests_on_radicals": {"with s-like spin": {"all_electron_a_in_HSE06_MHz": -275, "VASP's_error_percent": {"HSE06": 3, "r²SCAN": 15, "PBEsol": 6}}, "with pure p spin": {"all_electron_a_in_HSE06_MHz": -58.8, "VASP's_error_percent": {"HSE06": 5, "r²SCAN": 69, "PBEsol": 19}}, "VASP's_error_in_b_in_HSE06_percent": 2}}, "⁹¹Zr": {"I": "5/2", "γ/2π_MHz/T": -3.975, "Q_barn": -0.176, "natural_abundance_percent": 11.22, "tests_on_radicals": {"with pure d spin": {"all_electron_a_in_HSE06_MHz": 241, "VASP's_error_percent": {"HSE06": 16, "r²SCAN": 58}}, "with s-like spin": {"all_electron_a_in_HSE06_MHz": -255, "VASP's_error_percent": {"HSE06": -12, "r²SCAN": -9, "PBEsol": -10}}, "VASP's_error_in_b_in_HSE06_percent": 0}}}, "about_the_shells": "No symmetry was imposed on the runs. The approximate point group has those of the crystal's operations that keep the nearby atoms within 0.07 Å (0.2 Å in a flexible network, if its bonds match), and the main spins and their couplings within 15%, in HSE06 or on a mesh if one was run. Spins and tensors are averaged over it, since the supercell and its k-point often have less symmetry than the defect. Where they split like nuclei by more than that, the group found is too low. A shell is the nuclei of one element that lie about as far from the defect's middle and whose principal values match within about 5% of the largest, by symmetry or by chance. Its values are their mean, and its place, neighbours and axis are those of one of them. Only the defect's own atoms, those with the most spin and the most strongly coupled are given, and none that lies nearly as close to the defect's image in the next cell. The values are for one frozen structure, whose spin can be gathered on fewer atoms than ESR finds. A real centre that hops or tunnels between like distortions shows their average, and one on another of the host's sites may differ.", "approximate_point_group": "C1", "shells": [{"nucleus": "¹⁴N", "count": 1, "role": "the defect's own and the one with the most spin in HSE06", "place_Å": "0.83 -0.57 0.13", "neighbours": "1 Ta at 2.03 Å and 2 Zr at 2.18 to 2.25 Å", "spin_on_each_atom": {"HSE06": 0.841, "DD-PBE0": 0.83, "r²SCAN": 0.817, "PBEsol": 0.74}, "spin_in_its_sphere_in_HSE06": {"s": 0.017, "p": 0.516}, "isotropic_a_MHz": {"HSE06": 18.7, "DD-PBE0": 17.5, "r²SCAN": 42.5, "PBEsol": 14.2}, "core's_part_of_a_in_HSE06_MHz": -37.1, "axial_b_MHz": {"HSE06": 36.3, "DD-PBE0": 36.0, "r²SCAN": 36.0, "PBEsol": 31.8}, "principal_values_in_HSE06_MHz": [91.3, -18.0, -17.1], "axis_of_b_in_HSE06": "0.54 0.72 -0.44", "quadrupole_coupling_eQVzz/h_MHz": {"HSE06": 6.16, "DD-PBE0": 6.14, "r²SCAN": 6.04, "PBEsol": 5.71}, "η_in_HSE06": 0.14}, {"nucleus": "¹⁸¹Ta", "count": 1, "role": "the defect's own", "place_Å": "-0.83 0.57 -0.13", "from_the_nearest_atom_with_the_most_spin_Å": 2.03, "neighbours": "6 O at 1.93 to 2.20 Å and 1 N at 2.03 Å", "spin_on_each_atom": {"HSE06": -0.015, "DD-PBE0": -0.014, "r²SCAN": -0.017, "PBEsol": -0.011}, "spin_in_its_sphere_in_HSE06": {"s": -0.019, "d": -0.019, "f": 0.004}, "isotropic_a_MHz": {"HSE06": -72.3, "DD-PBE0": -69.3, "PBEsol": -66.6}, "axial_b_MHz": {"HSE06": -3.38, "DD-PBE0": -3.29, "r²SCAN": -3.5, "PBEsol": -2.5}, "principal_values_in_HSE06_MHz": [-79.1, -70.9, -67.0], "axis_of_b_in_HSE06": "0.79 -0.58 -0.20"}, {"nucleus": "¹⁷O", "count": 1, "place_Å": "0.40 1.89 -0.81", "from_the_nearest_atom_with_the_most_spin_Å": 2.67, "neighbours": "1 Ta at 1.93 Å and 2 Zr at 2.17 to 2.24 Å", "spin_on_each_atom": {"HSE06": 0.058, "DD-PBE0": 0.06, "r²SCAN": 0.063, "PBEsol": 0.075}, "spin_in_its_sphere_in_HSE06": {"s": 0.002, "p": 0.05}, "isotropic_a_MHz": {"HSE06": -15.1, "DD-PBE0": -14.5, "r²SCAN": -18.1, "PBEsol": -11.7}, "core's_part_of_a_in_HSE06_MHz": 8.28, "axial_b_MHz": {"HSE06": -9.86, "DD-PBE0": -10.1, "r²SCAN": -10.7, "PBEsol": -11.8}, "principal_values_in_HSE06_MHz": [-34.9, -5.54, -4.98], "axis_of_b_in_HSE06": "-0.51 0.86 -0.04", "quadrupole_coupling_eQVzz/h_MHz": {"HSE06": -1.54, "DD-PBE0": -1.5, "r²SCAN": -1.43, "PBEsol": -1.41}, "η_in_HSE06": 0.68}, {"nucleus": "¹⁷O", "count": 1, "place_Å": "0.51 -1.41 2.79", "from_the_nearest_atom_with_the_most_spin_Å": 2.81, "neighbours": "3 Zr at 2.03 to 2.18 Å", "spin_on_each_atom": {"HSE06": 0.028, "DD-PBE0": 0.029, "r²SCAN": 0.032, "PBEsol": 0.04}, "spin_in_its_sphere_in_HSE06": {"s": 0.001, "p": 0.024}, "isotropic_a_MHz": {"HSE06": -9.13, "DD-PBE0": -8.85, "r²SCAN": -10.8, "PBEsol": -7.63}, "core's_part_of_a_in_HSE06_MHz": 3.92, "axial_b_MHz": {"HSE06": -4.85, "DD-PBE0": -5.02, "r²SCAN": -5.55, "PBEsol": -6.39}, "principal_values_in_HSE06_MHz": [-18.8, -4.42, -4.13], "axis_of_b_in_HSE06": "-0.13 0.08 0.99", "quadrupole_coupling_eQVzz/h_MHz": {"HSE06": -0.79, "DD-PBE0": -0.79, "r²SCAN": -0.79, "PBEsol": -0.9}, "η_in_HSE06": 0.88}, {"nucleus": "¹⁷O", "count": 1, "place_Å": "-1.82 -0.98 1.08", "from_the_nearest_atom_with_the_most_spin_Å": 2.84, "neighbours": "1 Ta at 2.20 Å and 3 Zr at 2.20 to 2.30 Å", "spin_on_each_atom": {"HSE06": 0.022, "DD-PBE0": 0.023, "r²SCAN": 0.024, "PBEsol": 0.027}, "spin_in_its_sphere_in_HSE06": {"s": 0.001, "p": 0.018}, "isotropic_a_MHz": {"HSE06": -8.59, "DD-PBE0": -8.27, "r²SCAN": -9.5, "PBEsol": -6.46}, "core's_part_of_a_in_HSE06_MHz": 2.89, "axial_b_MHz": {"HSE06": -3.83, "DD-PBE0": -3.9, "r²SCAN": -4.22, "PBEsol": -4.36}, "principal_values_in_HSE06_MHz": [-16.2, -4.81, -4.71], "axis_of_b_in_HSE06": "0.96 -0.01 -0.27", "quadrupole_coupling_eQVzz/h_MHz": {"HSE06": -1.79, "DD-PBE0": -1.77, "r²SCAN": -1.74, "PBEsol": -1.7}, "η_in_HSE06": 0.53}, {"nucleus": "⁹¹Zr", "count": 1, "place_Å": "2.18 -2.13 -0.57", "from_the_nearest_atom_with_the_most_spin_Å": 2.18, "neighbours": "6 O at 2.06 to 2.25 Å and 1 N at 2.18 Å", "spin_on_each_atom": {"HSE06": 0.002, "DD-PBE0": 0.002, "r²SCAN": -0.001, "PBEsol": 0.003}, "spin_in_its_sphere_in_HSE06": {"s": -0.002, "d": -0.003, "f": 0.001}, "isotropic_a_MHz": {"HSE06": 12.3, "DD-PBE0": 11.9, "r²SCAN": 12.9, "PBEsol": 9.93}, "axial_b_MHz": {"HSE06": -1.37, "DD-PBE0": -1.36, "r²SCAN": -1.3, "PBEsol": -1.22}, "principal_values_in_HSE06_MHz": [14.0, 13.3, 9.55], "axis_of_b_in_HSE06": "-0.49 -0.55 0.68", "quadrupole_coupling_eQVzz/h_MHz": {"HSE06": -24.9, "DD-PBE0": -24.8, "r²SCAN": -24.5, "PBEsol": -24.0}, "η_in_HSE06": 0.21}, {"nucleus": "¹⁷O", "count": 1, "place_Å": "0.43 -3.19 -0.84", "from_the_nearest_atom_with_the_most_spin_Å": 2.82, "neighbours": "3 Zr at 2.06 to 2.15 Å", "spin_on_each_atom": {"HSE06": 0.022, "DD-PBE0": 0.023, "r²SCAN": 0.026, "PBEsol": 0.034}, "spin_in_its_sphere_in_HSE06": {"s": 0.001, "p": 0.018}, "isotropic_a_MHz": {"HSE06": -5.27, "DD-PBE0": -5.07, "r²SCAN": -6.8, "PBEsol": -4.16}, "core's_part_of_a_in_HSE06_MHz": 3.02, "axial_b_MHz": {"HSE06": -3.81, "DD-PBE0": -3.98, "r²SCAN": -4.52, "PBEsol": -5.38}, "principal_values_in_HSE06_MHz": [-12.9, -1.55, -1.36], "axis_of_b_in_HSE06": "-0.26 0.82 0.52", "quadrupole_coupling_eQVzz/h_MHz": {"HSE06": 0.56, "DD-PBE0": 0.57, "r²SCAN": 0.63, "PBEsol": 0.7}, "η_in_HSE06": 0.83}, {"nucleus": "⁹¹Zr", "count": 1, "place_Å": "1.69 0.09 2.09", "from_the_nearest_atom_with_the_most_spin_Å": 2.25, "neighbours": "6 O at 2.03 to 2.26 Å and 1 N at 2.25 Å", "spin_on_each_atom": {"HSE06": -0.008, "DD-PBE0": -0.008, "r²SCAN": -0.009, "PBEsol": -0.007}, "spin_in_its_sphere_in_HSE06": {"s": -0.003, "d": -0.008}, "isotropic_a_MHz": {"HSE06": 8.47, "DD-PBE0": 8.01, "r²SCAN": 9.54, "PBEsol": 7.03}, "axial_b_MHz": {"HSE06": 0.53, "DD-PBE0": 0.51, "r²SCAN": 0.55, "PBEsol": 0.37}, "principal_values_in_HSE06_MHz": [9.53, 8.3, 7.58], "axis_of_b_in_HSE06": "0.36 0.67 0.65", "quadrupole_coupling_eQVzz/h_MHz": {"HSE06": -25.7, "DD-PBE0": -25.7, "r²SCAN": -25.7, "PBEsol": -25.3}, "η_in_HSE06": 0.69}], "agreement_between_methods": {"about": "Each is against HSE06. The overlap is 1 − Σ|s − s′|/Σ(|s| + |s′|) over all atoms, and is 1 where their spins are the same. The counts and the mean are over the shells above that have a principal value of 5 MHz or more in HSE06, and the mean is of the changes' sizes, in the principal value whose axis lies nearest to that of HSE06's largest. DD-PBE0 has nearly HSE06's share of exact exchange in this host, so their agreement is little test.", "DD-PBE0": {"overlap_of_the_atoms'_spins": 0.99, "shells_with_the_same_sign_of_a": "8 of 8", "same_strongest_shell": true, "mean_change_in_the_largest_principal_value_percent": 2}, "r²SCAN": {"overlap_of_the_atoms'_spins": 0.97, "shells_with_the_same_sign_of_a": "7 of 7", "same_strongest_shell": true, "mean_change_in_the_largest_principal_value_percent": 15}, "PBEsol": {"overlap_of_the_atoms'_spins": 0.9, "shells_with_the_same_sign_of_a": "8 of 8", "same_strongest_shell": true, "mean_change_in_the_largest_principal_value_percent": 12}}, "host_crystal": {"space_group": "P2_1/c", "primitive_cell_Å": ["5.1534 0.0000 -0.0098", "0.0000 5.2249 0.0000", "-0.8617 0.0000 5.2606"], "supercell_matrix": [[-1, -2, -1], [1, -2, 1], [-2, 1, 1]], "nearest_image_Å": 12.5}, "run_times": ["a rough start in PBEsol or PBEsol+U, an HSE06 relaxation, and the couplings in HSE06 and then in the three other methods, in VASP (144 atoms): 8,526 s on 16 vCPUs (AMD EPYC)."]}